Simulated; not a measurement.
{"formula": "PbSCl", "space_group": "C2/m", "property": "Bader charges", "method": {"name": "r²SCAN+rVV10, with Bader's analysis of the density", "program": "our DFT code", "known_error": "In our tests on over 100 crystals, our DFT code's and VASP's mean charges of an element differed by 0.01 e in the median, and by about 0.3 e at most, in perchlorates, where our DFT code's match a calculation with all the electrons."}, "notes": ["A Bader charge is not an oxidation state: in a salt it's usually smaller, and in an alloy it also counts how the atoms share the space.", "Our own script averages the atoms' charges, and gives any maximum of the density on a bond between two like atoms of a non-metal or metalloid to those atoms.", "The values leave out spin–orbit coupling.", "The remaining notes are on the crystal's structure and ground state.", "Without spin–orbit coupling, the gap in r²SCAN+rVV10 of a compound of Pb, Bi or Po can be far wider than the real one, as it is in PbTe and Bi₂Te₃.", "With spin–orbit coupling a gap in r²SCAN+rVV10 is usually too narrow, so it needn't be nearer the real one than the gap without."], "structure": {"cell": {"a": 9.436, "b": 4.451, "c": 7.95, "beta": 95.44}, "sites": [["Pb", "4i", 0.1734, 0, 0.249], ["S", "4i", 0.3976, 0, 0.535], ["Cl", "4i", 0.137, 0, 0.8456]], "relaxed_in": "r²SCAN+rVV10", "starting_structure": "a calculated one, made by putting other elements into a structure from the Materials Project or the Crystallography Open Database and relaxing it with the learned potential PET-OMat"}, "values": {"mean_charges_e": {"Pb": 1.22, "S": -0.51, "Cl": -0.7}, "mean_basin_volumes_Å3": {"Pb": 24.8, "S": 25.8, "Cl": 31.0}}, "ground_state": {"method": "r²SCAN+rVV10", "program": "our DFT code", "energy_above_hull_meV_per_atom": 36, "magnetic_order": "none"}, "run_times": {"this_property": ["Our DFT code, r²SCAN+rVV10 single point with Bader charges (6 atoms, 240 k-points): 10 s on 4 vCPUs (AMD EPYC)."]}}